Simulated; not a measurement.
{"molecule": "FeF(CO)", "what": "The cross section and rate for the ionisation of carbonylfluoroiron by electrons, with its polarisability, in the gas", "formula": "CFFeO", "ligands": {"CO": "carbonyl"}, "about": "Each species is calculated as one molecule in vacuum, in its lowest form found. Molecules are chosen to fill series, and some have never been made.", "series": ["The ions of MF(CO), in the gas", "The ions of Fe(CO)X, in the gas", "The ions of FeFₙ(CO), in the gas", "The ions of FeF(CO)ₙ, in the gas"], "method": {"structure": "The lowest form found of the neutral, a quartet, from starts that the learned potential OrbMol-v2 proposed. It was relaxed in ωB97X-D3(BJ), in PySCF.", "cross_section": "The binary-encounter-Bethe (BEB) model of Kim and Rudd (Phys. Rev. A 50, 3954), a formula with no fitted constant, on the binding and kinetic energies of Hartree–Fock orbitals from PySCF 2.15.1. Those are in def2-TZVP. The level with the largest share (84%) of the orbital that ωB97X-D3(BJ)'s ion lacks is moved to ωB97M-V's vertical ionisation energy, as is any that lies above that, and the others keep Hartree–Fock's energies, which are often too deep. The rates depend strongly on those levels, so they're rougher than the peak. It's the total over all the ions that a collision gives, but leaves out excitation followed by autoionisation. Orbitals of like energies are listed together. Atoms beyond Ne have that basis uncontracted, and SBKJC core potentials, after Huo and Kim (Chem. Phys. Lett. 319, 576). Ionisation from those cores is left out.", "on_G₀W₀'s_levels": "The same sum, on ωB97X-D3(BJ)'s orbitals in that basis, with their binding energies from PySCF's G₀W₀ (density-fitted, by analytic continuation), and with no level moved. Each estimates a band of the photoelectron spectrum, without spin–orbit coupling, though beyond about 20 eV a real band often breaks up into satellites. Levels that DFT puts deeper than 40 eV only keep DFT's energies, and are marked so. A level's make-up is Löwdin's, in the free atoms' orbitals. Each spin has levels of its own, which only roughly stand for the ion's multiplets.", "dipole_and_polarisability": "ωB97M-V without its VV10 term, in PySCF, with all electrons in x2c-TZVPPall and diffuse functions. The polarisability is the electronic part alone, from the dipole in small static fields."}, "checks_against_measurements": ["On 1 measured peak cross section of a transition metal's compound, BEB on Hartree–Fock's levels is off by 0.30 Å² (2.0%), but that is too few to judge. BEB on G₀W₀'s levels is off by 9.7%.", "The rates, and the cross sections away from the peak, aren't checked.", "On 23 measured first photoelectron bands of transition metals' compounds (mostly closed shells), G₀W₀ is off by a mean of 0.25 eV (2.6%) and at most 0.7 eV, which passes the limit of 5% that was set beforehand. Their deeper levels aren't checked.", "On 16 measured polarisabilities (of hydrides, halides, three metallocenes and OsO4), ωB97M-V is off by a mean of 0.31 Å³ (3.6%), which passes the limit of 6% that was set beforehand, as do its trends. It had no case like this one, so this counts as unchecked."], "doubts": ["Some of these results are doubtful; see the notes after them."], "vertical_ionisation_energy_eV": {"ωB97M-V": 8.69, "PBE0-D3(BJ)": 8.85, "r²SCAN-D4": 9.1, "B2GP-PLYP-D3(BJ)": 8.99, "CCSD(T)": 8.72}, "Hartree–Fock_orbitals_[binding_eV,kinetic_eV,electrons]": [[8.6, 97.9, 2, "moved to the ionisation energy"], [14.4, 106.0, 1], [14.9, 99.4, 2], [15.4, 80.0, 2], [15.6, 66.2, 1], [15.8, 53.7, 2], [16.0, 79.7, 1], [17.9, 55.0, 3], [19.1, 179.4, 2], [19.7, 117.8, 1], [19.7, 201.3, 2], [21.4, 90.6, 1], [22.0, 65.4, 1], [39.9, 76.4, 1], [40.0, 105.4, 2], [40.8, 78.8, 1], [69.7, 102.5, 3], [82.2, 105.7, 3], [111.2, 55.8, 1], [121.7, 56.9, 1], [308.7, 436.1, 2], [561.2, 794.4, 2], [712.9, 1013.4, 2]], "BEB_cross_section_Å²": {"10 eV": 0.107, "12 eV": 0.274, "15 eV": 0.505, "20 eV": 1.43, "30 eV": 3.4, "50 eV": 5.44, "70 eV": 6.26, "100 eV": 6.63, "200 eV": 6.06, "500 eV": 4.05, "1000 eV": 2.6}, "its_peak": {"eV": 109, "Å²": 6.64}, "BEB_rate_coefficient_for_Maxwellian_electrons_m³_per_s": {"kT = 2 eV": {"value": 1.4e-16, "with_the_methods'_highest_and_lowest_ionisation_energies": [1.1e-16, 1.4e-16]}, "kT = 3 eV": {"value": 9.2e-16, "with_the_methods'_highest_and_lowest_ionisation_energies": [8e-16, 9.2e-16]}, "kT = 5 eV": {"value": 5.9e-15, "with_the_methods'_highest_and_lowest_ionisation_energies": [5.4e-15, 5.9e-15]}, "kT = 10 eV": {"value": 3.4e-14, "with_the_methods'_highest_and_lowest_ionisation_energies": [3.3e-14, 3.4e-14]}}, "on_G₀W₀'s_levels": {"G₀W₀_levels_[binding_eV,kinetic_eV,electrons,make-up]": [[8.5, 143.5, 2, "70% Fe 3d"], [10.2, 128.3, 1, "55% Fe 3d, 26% Fe 4s"], [10.5, 150.4, 2, "55% Fe 3d, 38% F 2p"], [12.1, 181.4, 2, "90% Fe 3d"], [12.8, 85.0, 2, "88% F 2p"], [13.0, 121.0, 2, "52% F 2p, 45% Fe 3d"], [13.4, 86.7, 2, "80% F 2p"], [16.5, 55.2, 5, "57% O 2p, 29% C 2p"], [16.5, 72.6, 1, "26% O 2p, 21% C 2p"], [19.7, 68.7, 2, "46% O 2p, 24% C 2s"], [33.7, 106.9, 2, "95% F 2s"], [35.4, 78.8, 2, "57% O 2s"], [61.6, 102.5, 3, "100% Fe 3p", "DFT's"], [66.0, 104.0, 3, "100% Fe 3p", "DFT's"], [97.1, 55.6, 1, "98% Fe 3s", "DFT's"], [101.2, 56.2, 1, "98% Fe 3s", "DFT's"], [283.3, 435.4, 2, "99% C 1s", "DFT's"], [525.7, 793.7, 2, "100% O 1s", "DFT's"], [671.0, 1012.9, 2, "100% F 1s", "DFT's"]], "BEB_cross_section_Å²": {"10 eV": 0.0969, "12 eV": 0.32, "15 eV": 0.941, "20 eV": 2.33, "30 eV": 4.66, "50 eV": 6.98, "70 eV": 7.89, "100 eV": 8.28, "200 eV": 7.53, "500 eV": 5.03, "1000 eV": 3.22}, "its_peak": {"eV": 106, "Å²": 8.29}, "BEB_rate_coefficient_for_Maxwellian_electrons_m³_per_s": {"kT = 2 eV": 1.9e-16, "kT = 3 eV": 1.4e-15, "kT = 5 eV": 8.8e-15, "kT = 10 eV": 4.8e-14}, "agreement": "Its first level, at 8.44 eV, is 3% below ωB97M-V's vertical ionisation energy without its spin–orbit shift. Its peak is 25% above that on Hartree–Fock's levels, and its rate at kT = 3 eV is 49% above theirs."}, "in_ωB97M-V": {"dipole_moment_D": 2.83, "mean_polarisability_Å³": 7.25}, "atoms_in_ωB97X-D3(BJ)_Å": "Fe 0.000 0.000 0.000; F -1.030 -1.391 -0.531; C 1.067 1.372 0.542; O 1.740 2.226 0.885", "notes_on_the_results": {"doubts": ["In the reference determinant of B2GP-PLYP-D3(BJ), FeF(CO) is a mixture of spins (⟨S²⟩ is 4.07, against 3.75 for a pure quartet), which makes B2GP-PLYP-D3(BJ) less sure.", "The lowest state of FeF(CO)⁺ at the neutral's structure differs from the neutral's by more than one electron's orbital, so a spectrum's first strong band may be another's."]}, "run_times": ["ωB97X-D3(BJ) relaxations of a neutral species, with its vibrations, and its single points in four functionals and with spin–orbit coupling, and its ions at that structure, its Hartree–Fock orbitals and its dipole in small fields, in PySCF (4 atoms): 728 s on 4 vCPUs (AMD EPYC).", "ωB97X-D3(BJ) single points of a neutral and its cation, with the neutral's Hartree–Fock orbitals and G0W0 levels, in PySCF (4 atoms): 93 s on 4 vCPUs (AMD EPYC)."]}